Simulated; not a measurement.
{"formula": "BaCa(SeO4)2", "space_group": "R-3", "property": "orbital make-up of the electronic states", "method": {"name": "r²SCAN, with Löwdin's projections of the states", "program": "our DFT code", "known_error": "In our tests on 61 crystals, our DFT code and VASP agreed within 0.05 eV on a centre and 1 point on a share nine times in ten, but another choice of orbitals often changes a share by 10 to 60% of itself, and typically moves a centre by 0.1 eV, or by 0.3 for an early metal's d and 0.7 for a metal's p."}, "notes": ["Our DFT code projects the states on free atoms' orbitals, made orthogonal by Löwdin's method, and our own script averages over energy, so counts and shares are approximate.", "A shell's centre is the mean energy of the middle 80% of its filled states, over all its element's atoms, and its marks are the means around their 10% and 90% points. Its count includes its share of the bonds, so a formally empty shell has one too.", "What a shell has below the lowest energy that is counted, as in the 2s bands of N, O and F, is left out, so its count can be short.", "Energies are from the valence-band top, and states are counted down to −12 eV, or −17 for Ba 5p. A shell may have gaps between its marks, so its centre is a mean and needn't be a level. Weight in a distant band can pull a mark far out, and the centre too.", "The shares of the highest filled and the lowest empty state are means over any states that are degenerate with them. Those within 0.3 eV can differ, since a flatter band nearby can outweigh that state.", "The empty d shells of Ba and Ca are projected on for the shares, and not for the counts.", "The d shells of Ba and Ca are wide enough to take in part of the neighbours' states, so their weight in the filled states can be too high.", "These states are calculated without spin–orbit coupling, which would split Ba 5p and Se 4p.", "The remaining notes are on the crystal's structure and ground state.", "The gap in r²SCAN is typically 20 to 30% too narrow, by our tests."], "caution": "Some of these results are doubtful; see the notes after them.", "values": {"filled_shells": {"Ba 5p": {"electrons_per_atom": 6.0, "centre_eV": -10.04, "lower_mark_eV": -10.1, "upper_mark_eV": -9.5}, "Se 4p": {"electrons_per_atom": 1.4, "centre_eV": -4.92, "lower_mark_eV": -5.2, "upper_mark_eV": -3.9}, "O 2p": {"electrons_per_atom": 5.0, "centre_eV": -1.83, "lower_mark_eV": -5.3, "upper_mark_eV": -0.2}}, "shares_within_0.3_eV_of_the_valence_band_top_percent": {"O 2p": 97, "Ba 5d": 1, "Ca 3d": 1, "the rest": 1}, "shares_within_0.3_eV_of_the_conduction_band_bottom_percent": {"O 2p": 31, "Se 4p": 1, "Ba 5d": 1, "the rest": 67}, "shares_of_the_highest_filled_state_percent": {"O 2p": 98, "the rest": 2}, "shares_of_the_lowest_empty_state_percent": {"O 2p": 28, "Se 4p": 1, "Ba 5d": 1, "the rest": 71}}, "structure": {"cell": {"a": 5.222, "c": 22.931}, "sites": [["Ba", "3a", 0, 0, 0], ["Ca", "3b", 0, 0, 0.5], ["Se", "6c", 0, 0, 0.2502], ["O", "6c", 0, 0, 0.3221], ["O", "18f", 0.0164, 0.3083, 0.7716]], "relaxed_in": "r²SCAN", "starting_structure": "a calculated one from the Alexandria database"}, "ground_state": {"method": "r²SCAN", "program": "our DFT code", "energy_above_hull_meV_per_atom": 36, "magnetic_order": "none"}, "notes_on_the_results": {"notes": ["The highest energy at which Ba 5p holds most of the states is −9.97 eV, and the next band begins 0.80 eV above that.", "The rest of the states lies in shells that aren't named, such as most elements' outer s, or in no orbital, as between the atoms. At the conduction-band bottom it is so large that the named shells are a poor description. Most metals' empty p shells aren't projected on, so their neighbours' counts and shares take in part of that weight."]}, "run_times": {"this_property": ["Our DFT code, r²SCAN single point with density of states, 2 runs (12 atoms, 6×6×6 k-mesh, 13×13×13 k-mesh for the density of states): 21 to 24 s each on 16 vCPUs (AMD EPYC).", "Of these, the runs added for the analysis of the shells (methods run: r²SCAN) used 6.4 vCPU-minutes.", "Of these, the runs added for the analysis of the band edges (methods run: r²SCAN) used 5.6 vCPU-minutes.", "A calculation may also rest on runs that weren't added for it."]}}